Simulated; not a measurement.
{"formula": "Ca2P2S6", "space_group": "C2/m", "property": "one free layer's structure and bands, and the energy to peel it off the crystal", "method": {"name": "r²SCAN+rVV10, with HSE06 for the gap that is marked so", "program": "dft", "known_error": "In our tests its exfoliation energies lay within the wide scatter of measurements for three crystals and 35% under the one measurement for a fourth, the gaps of 11 monolayers were on average a fifth narrower than tunnelling spectra give on a substrate (which itself narrows them), and the ionisation energies of three dichalcogenides were within 0.15 eV of the usual values on a substrate, so that with the narrow gaps their affinities came out 0.4 to 0.6 eV too large, while wide-gap BN's ionisation energy was 1.5 eV too small. Those tests were all without HSE06."}, "notes": ["The layer's values leave out spin–orbit coupling.", "The shortest contact between the crystal's layers is S–S.", "The layer was relaxed with about 14 Å of vacuum between its images, keeping its symmetry, and wasn't tested for distortions or unstable vibrations. Its cell is converged to about 0.3% by its stress, with any steps made between relaxations in fixed cells.", "The space group and the ground state are the bulk crystal's, as are the sizes of the errors in the later notes, though their warnings about the method hold for the layer too.", "The remaining notes are on the crystal's structure and ground state.", "The gap in r²SCAN+rVV10 is typically 20 to 30% too narrow, by our tests."], "caution": "Some of these results are doubtful; see the notes after them.", "structure": {"free_layer": {"layer_group_in_its_standard_setting": "p-31m", "cell": {"a": 6.521, "b": 6.521, "gamma": 120.0}, "columns": ["element", "x", "y", "height_Å"], "atoms": [["Ca", 0.3333, 0.6667, 0.0], ["Ca", 0.6667, 0.3333, 0.0], ["P", 0.0, 0.0, -1.108], ["P", 0.0, 0.0, 1.108], ["S", 0.0, 0.2989, -1.683], ["S", 0.2989, 0.0, -1.683], ["S", 0.7011, 0.7011, -1.683], ["S", 0.0, 0.7011, 1.683], ["S", 0.2989, 0.2989, 1.683], ["S", 0.7011, 0.0, 1.683]], "relaxed_in": "r²SCAN+rVV10"}, "bulk_crystal": {"cell": {"a": 6.519, "b": 11.297, "c": 6.905, "beta": 107.71}, "sites": [["Ca", "4g", 0, 0.1672, 0], ["P", "4i", 0.4458, 0, 0.8314], ["S", "4i", 0.2813, 0, 0.2529], ["S", "8j", 0.2317, 0.3505, 0.2567]], "relaxed_in": "r²SCAN+rVV10", "starting_structure": "a calculated one from the Open Quantum Materials Database"}}, "values": {"exfoliation_energy_meV_per_Å2": 12.8, "exfoliation_energy_meV_per_atom": 47, "layer_band_gap_eV": 2.99, "layer_gap_is_direct": true, "layer_valence_top_at": "K", "layer_conduction_bottom_at": "K", "layer_band_gap_hse06_eV": 3.75, "layer_ionisation_energy_eV": 7.16, "layer_electron_affinity_eV": 4.16, "layer_magnetic_order": "none", "layer_thickness_between_outermost_nuclei_Å": 3.37, "layer_strain_when_freed_percent": 0.0, "layer_spacing_in_the_crystal_Å": 6.58, "shortest_contact_between_layers_Å": 3.72}, "ground_state": {"method": "r²SCAN+rVV10", "program": "dft", "energy_above_hull_meV_per_atom": 78, "magnetic_order": "none"}, "notes_on_the_results": {"notes": ["Where the edges lie is less sure than the gap, since other valleys may come close.", "In HSE06, by the DFT code, at the same positions and without spin–orbit coupling, the layer's gap is 3.75 eV, direct or nearly so. The crystal's gap in HSE06 is 3.64 eV.", "The remaining notes are on the crystal's structure and ground state.", "The crystal lies 78 meV per atom above another structure of this formula, one from the Materials Project in space group P2_1/c."]}, "run_times": {"this_property": ["r²SCAN+rVV10 single point, 9 runs (10 atoms): from 8 s to 13 s (both of those: 80 k-points) on 4 vCPUs (AMD EPYC), summing to 84 s.", "r²SCAN+rVV10 relaxation in a fixed cell (10 atoms, 16 k-points, cell with vacuum, 6 steps): 8 s on 16 vCPUs (AMD EPYC).", "r²SCAN+rVV10 single point with band energies, 2 runs (10 atoms, 16 k-points, cell with vacuum): 15 s (bands at 18 k-points) and 15 s (bands at 15 k-points) on 4 vCPUs (AMD EPYC).", "HSE06 single point with band energies (10 atoms, 32 k-points, bands at 2 k-points, cell with vacuum): 21 s on 32 vCPUs (AMD EPYC).", "HSE06 single point with band energies (10 atoms, 36 k-points, bands at 4 k-points): 14 s on 16 vCPUs (AMD EPYC).", "Together these used 25 vCPU-minutes."]}}